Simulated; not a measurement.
{"formula": "PdGeS", "space_group": "Pca2_1", "property": "effective masses", "method": {"name": "r²SCAN without spin–orbit coupling or phonons, as the bare bands' conductivity masses, averaged over each edge's carriers at 300 K", "program": "The DFT code and BoltzTraP2 26.3.1"}, "notes": ["A carrier's mass is the harmonic mean over directions.", "The distance to the next band is the least at one k-point, among the states within 0.1 eV of the edge.", "Coordinates of k are in the reciprocal axes of the conventional cell."], "caution": "Some of these results are doubtful; see the notes after them.", "values": {"electron_mass_mₑ": 0.18, "electron_masses_by_direction_mₑ": {"along c": 0.15, "along a": 0.17, "along b": 0.24}, "electron_density_of_states_mass_mₑ": 0.43, "effective_density_of_conduction_states_at_300_K_per_cm3": 7.1e+18, "conduction_bottom_at": "near k = (0.39, 0.5, 0.36)", "distance_to_the_next_conduction_band_eV": 0.54, "hole_mass_mₑ": 0.43, "hole_masses_by_direction_mₑ": {"along a": 0.35, "along b": 0.37, "along c": 0.7}, "hole_density_of_states_mass_mₑ": 1.2, "effective_density_of_valence_states_at_300_K_per_cm3": 3.5e+19, "valence_top_at": "near k = (0.43, 0.39, 0)", "distance_to_the_next_valence_band_eV": 0.0}, "structure": {"cell": {"a": 5.909, "b": 5.969, "c": 5.872}, "sites": [["Pd", "4a", 0.0041, 0.2496, 0], ["Ge", "4a", 0.1089, 0.367, 0.3905], ["S", "4a", 0.1153, 0.8616, 0.1113]], "relaxed_in": "r²SCAN", "starting_structure": "a calculated one, made by putting other elements into a structure from the Materials Project or the Crystallography Open Database and relaxing it with the learned potential PET-OMat"}, "ground_state": {"method": "r²SCAN", "program": "dft", "energy_above_hull_meV_per_atom": 0, "magnetic_order": "none"}, "notes_on_the_results": {"notes": ["The gap of these bands, 0.27 eV, is well under HSE06's with spin–orbit coupling, 0.46, so a light band's mass is probably too light.", "The remaining notes are on the crystal's structure and ground state.", "In r²SCAN, a gap as narrow as this crystal's is often half the real one, or less."], "on_the_method": {"known_error": "These bands' gap is far from HSE06's, which our tests don't cover, and a light band's mass can then be off by a factor of two or more."}}, "run_times": {"this_property": ["r²SCAN single point with band energies, 2 runs (12 atoms, 108 k-points): 15 s (bands at 1 k-point) and 23 s (bands at 54 k-points) on 4 vCPUs (AMD EPYC).", "r²SCAN single point with band energies, 5 runs (12 atoms, 108 k-points): from 19 s (bands at 272 k-points) to 23 s (bands at 320 k-points) on 16 vCPUs (AMD EPYC), summing to 1.8 min.", "BoltzTraP2, band interpolation and Boltzmann transport (12 atoms, 5 bands, 772 irreducible k-points): 21 s on 4 vCPUs (AMD EPYC).", "Together these used 32 vCPU-minutes."]}}